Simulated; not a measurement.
{"formula": "Fr2KScBr6", "space_group": "Fm-3m", "property": "band gap", "method": {"name": "HSE06, without phonons or spin–orbit coupling, but for the values that name the coupling", "program": "dft"}, "notes": ["The change that spin–orbit coupling makes to the gap is from HSE06 made self-consistent with it.", "The remaining notes are on the crystal's structure and ground state.", "Nearly all the compounds of Fr from which the hull is built are copies of like elements' compounds, so a missing competing phase is likelier than usual."], "values": {"band_gap_eV": 4.69, "gap_type": "indirect, but nearly direct", "valence_top_at": "Γ", "conduction_bottom_at": "X", "least_direct_gap_eV": 4.71, "least_direct_gap_at": "X", "band_gap_with_spin_orbit_eV": 4.59, "gap_type_with_spin_orbit": "indirect", "least_direct_gap_with_spin_orbit_eV": 4.62}, "structure": {"cell": {"a": 11.41}, "sites": [["Fr", "8c", 0.25, 0.25, 0.25], ["K", "4a", 0, 0, 0], ["Sc", "4b", 0.5, 0.5, 0.5], ["Br", "24e", 0.269, 0, 0]], "relaxed_in": "r²SCAN+rVV10", "starting_structure": "a guess, made by putting other elements into another crystal's structure, with its cell estimated from like compounds, by learned potentials and a fit to DFT's volumes"}, "ground_state": {"method": "r²SCAN+rVV10", "program": "dft", "energy_above_hull_meV_per_atom": 4, "band_gap_eV": 3.7, "band_gap_with_spin_orbit_eV": 3.6, "magnetic_order": "none"}, "notes_on_the_results": {"on_the_method": {"known_error": "In our tests on ten ionic halides to which it gave 4 to 6 eV, HSE06 was 1.1 to 2.6 eV narrower than the measured band gap."}}, "run_times": {"this_property": ["HSE06 single point with band energies (10 atoms, 16 k-points, bands at 2 k-points): 19 s on 16 vCPUs (Intel Xeon).", "HSE06 single point (10 atoms, 2×2×2 k-mesh): 9 s on 16 vCPUs (Intel Xeon).", "HSE06+SOC single point (10 atoms, 2×2×2 k-mesh): 83 s on 32 vCPUs (Intel Xeon).", "Together these used 52 vCPU-minutes."]}}